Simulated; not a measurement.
{"formula": "SrPdGa4", "space_group": "Cmcm", "property": "orbital make-up of the electronic states", "method": {"name": "r²SCAN, with Löwdin's projections of the states", "program": "our DFT code", "known_error": "In our tests on 61 crystals, our DFT code and VASP agreed within 0.05 eV on a centre and 1 point on a share nine times in ten, but another choice of orbitals often changes a share by 10 to 60% of itself, and typically moves a centre by 0.1 eV, or by 0.3 for an early metal's d and 0.7 for a metal's p."}, "notes": ["Our DFT code projects the states on free atoms' orbitals, made orthogonal by Löwdin's method, and our own script averages over energy, so counts and shares are approximate.", "A shell's centre is the mean energy of the middle 80% of its filled states, over all its element's atoms, and its marks are the means around their 10% and 90% points. Its count includes its share of the bonds, so a formally empty shell has one too.", "Energies are from the Fermi level, and states are counted down to −12 eV, or −17 for Ga 4s and Ga 4p. A shell may have gaps between its marks, so its centre is a mean and needn't be a level. Weight in a distant band can pull a mark far out, and the centre too.", "Densities of states are of both spins, and are converged to about 5%, except beside narrow peaks and in dips. Those at the Fermi level are averaged over about 0.1 eV, so beside a steep edge they take in its tail.", "The rest of the states lies in shells that aren't named, such as most elements' outer s, or in no orbital, as between the atoms. Most metals' empty p shells aren't projected on, so their neighbours' counts and shares take in part of that weight.", "The empty d shell of Sr is projected on for the shares, and not for the counts.", "The d shell of Sr is wide enough to take in part of the neighbours' states, so its weight at the Fermi level can be too high."], "structure": {"cell": {"a": 4.343, "b": 16.033, "c": 6.76}, "sites": [["Sr", "4c", 0, 0.3785, 0.25], ["Pd", "4c", 0, 0.7212, 0.25], ["Ga", "4a", 0, 0, 0], ["Ga", "4c", 0, 0.5676, 0.25], ["Ga", "8f", 0, 0.1824, 0.0554]], "relaxed_in": "r²SCAN", "starting_structure": "a calculated one from the Alexandria database"}, "values": {"filled_shells": {"Pd 4d": {"electrons_per_atom": 9.3, "centre_eV": -3.77, "lower_mark_eV": -5.4, "upper_mark_eV": -2.2}, "Ga 4s": {"electrons_per_atom": 1.2, "centre_eV": -5.92, "lower_mark_eV": -9.0, "upper_mark_eV": -1.7}, "Ga 4p": {"electrons_per_atom": 2.1, "centre_eV": -2.94, "lower_mark_eV": -7.4, "upper_mark_eV": -0.5}}, "states_at_the_fermi_level_per_eV_per_atom": 0.33, "mean_states_per_eV_per_atom_in_ranges_from_the_fermi_level": {"−1.5 to 0 eV": 0.45, "−0.3 to 0 eV": 0.36, "0 to 0.3 eV": 0.3, "0 to 1.5 eV": 0.31}, "shares_at_the_fermi_level_percent": {"Ga 4p": 59, "Sr 4d": 16, "Ga 4s": 13, "Pd 4d": 9, "the rest": 4}, "states_at_the_fermi_level_per_eV_per_atom_of_its_element": {"Sr 4d": 0.31, "Pd 4d": 0.17, "Ga 4s": 0.065, "Ga 4p": 0.29}}, "ground_state": {"method": "r²SCAN", "program": "our DFT code", "energy_above_hull_meV_per_atom": 90, "magnetic_order": "none"}, "notes_on_the_results": {"notes": ["Within 1.5 eV of the Fermi level the density of states, per eV and atom and averaged over about 0.1 eV, is highest (0.54) at −1.00 eV. Within 1.5 eV of the Fermi level it is lowest (0.26) at +0.55 eV."]}, "run_times": {"this_property": ["Our DFT code, r²SCAN single point with density of states, 2 runs (12 atoms, 486 k-points, 2,560-point k-mesh for the density of states): 56 to 59 s each on 16 vCPUs (AMD EPYC).", "Of these, the runs added for the analysis of the shells (methods run: r²SCAN) used 16 vCPU-minutes.", "Of these, the runs added for the analysis of the Fermi level (methods run: r²SCAN) used 15 vCPU-minutes.", "A calculation may also rest on runs that weren't added for it."]}}